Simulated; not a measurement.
{"formula": "C6H9ClN2O2", "space_group": "C2/c", "property": "spin–orbit splittings at the band edges", "method": {"name": "r²SCAN with spin–orbit coupling", "program": "dft", "known_error": "In our tests on 11 semiconductors with no atom heavier than tellurium, r²SCAN's split-off energies were typically 5% under the measured ones (in Carrier and Wei, arXiv:cond-mat/0403409), while its gaps are usually too narrow, and its spin splittings have had only one test against measurement (Sakano et al., arXiv:1205.3005)."}, "notes": ["The bands, and so the gap, were made self-consistent with spin–orbit coupling, with no atom moved.", "The crystal has an inversion, which with time reversal keeps every level twofold, so no band's spins are split.", "Coordinates of k are in the reciprocal axes of the conventional cell.", "The remaining notes are on the crystal's structure and ground state.", "In a crystal of molecules, the gap in r²SCAN+rVV10 was typically 35 to 45% narrower than by G₀W₀ in our tests."], "values": {"r²SCAN_gap_without_the_coupling_eV": 4.47, "r²SCAN_gap_with_the_coupling_eV": 4.47, "valence_top_at": "near k = (0.92, 0.08, 0)", "conduction_bottom_at": "near k = (0.33, 0.5, 0)", "valence_spin_splitting_meV": 0, "valence_spin_splitting_coefficient_α_eV_Å": 0, "conduction_spin_splitting_meV": 0, "conduction_spin_splitting_coefficient_α_eV_Å": 0}, "structure": {"cell": {"a": 21.05, "b": 6.462, "c": 12.759, "beta": 125.91}, "sites": [["C", "8f", 0.0288, 0.096, 0.1531], ["C", "8f", 0.0291, 0.3948, 0.4058], ["C", "8f", 0.0466, 0.1911, 0.4202], ["C", "8f", 0.0859, 0.4324, 0.9637], ["C", "8f", 0.1283, 0.11, 0.4989], ["C", "8f", 0.1851, 0.2888, 0.5353], ["H", "8f", 0.0686, 0.3107, 0.001], ["H", "8f", 0.0951, 0.3651, 0.8948], ["H", "8f", 0.0971, 0.1446, 0.7233], ["H", "8f", 0.1377, 0.0029, 0.9453], ["H", "8f", 0.142, 0.0317, 0.5861], ["H", "8f", 0.1609, 0.4417, 0.6512], ["H", "8f", 0.1851, 0.3344, 0.453], ["H", "8f", 0.2064, 0.4111, 0.1058], ["H", "8f", 0.2444, 0.2495, 0.6176], ["O", "8f", 0.0401, 0.1065, 0.6683], ["O", "8f", 0.0486, 0.4278, 0.168], ["N", "8f", 0.0866, 0.2318, 0.2062], ["N", "8f", 0.1619, 0.4785, 0.5727], ["Cl", "8f", 0.2014, 0.2825, 0.8285]], "relaxed_in": "r²SCAN+rVV10", "starting_structure": "a measured one from the Crystallography Open Database"}, "ground_state": {"method": "r²SCAN+rVV10", "program": "dft", "energy_above_hull_meV_per_atom": 275, "magnetic_order": "none"}, "notes_on_the_results": {"notes": ["Without the coupling, neither edge is a threefold level that lies clear of the other bands, so no split-off energy is given.", "The remaining notes are on the crystal's structure and ground state.", "Its volume ends 8% smaller than in the measured structure from which it began. The calculation leaves out thermal and zero-point expansion.", "The crystal's relaxation began in space group P-1 with 80 atoms in the primitive cell, and ended within 0.03 Å of the higher symmetry of space group C2/c.", "Another structure of this formula, a measured one (COD 7214292) in space group Pca2_1, made of separate Cl and C₆H₉O₂N₂ groups whose atoms are bonded differently, lies 65 meV per atom below the crystal."]}, "run_times": {"this_property": ["r²SCAN single point, 2 runs (80 atoms): 17 s (16 k-points) and 47 s (64 k-points) on 16 vCPUs (Intel Xeon).", "r²SCAN single point with band energies, 2 runs (80 atoms, 16 k-points): 15 s (bands at 36 k-points) and 27 s (bands at 78 k-points) on 16 vCPUs (AMD EPYC).", "r²SCAN+SOC single point with band energies (80 atoms, 16 k-points, with a search for the band edges over many further k-points): 62 s on 16 vCPUs (Intel Xeon).", "Together these used 45 vCPU-minutes."]}}